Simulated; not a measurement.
{"formula": "PbFe2(AsO4)2(OH)2", "space_group": "C2/m", "property": "phonon spectrum", "method": {"name": "harmonic phonons by finite displacements in r²SCAN+U", "program": "The DFT code for the forces and phonopy 4.13 for the interpolation, with our own scripts for the force constants and sums", "known_error": "In our tests of r²SCAN on magnetic insulators, mostly with a U, the highest optical frequency at Γ, without any longitudinal shift, was typically 1% from the measured one and at worst 35% (17 crystals), and the entropy, which lacks the spins' part, up to 22% too low (4)."}, "notes": ["The force constants are from frozen waves at 6 distinct wavevectors, on a superlattice that is at least 11 Å across.", "The LO–TO splitting is from Born charges and ε∞ found by perturbation theory with PBEsol+U, on the crystal as relaxed in PBEsol+U, with a U of 3.5 eV on Fe, so the longitudinal modes and the highest frequency are less sure than the rest.", "The optical frequencies at Γ are without the shift of the longitudinal modes.", "The sums over the modes are given whether or not the crystal survives to each temperature, and leave out anharmonicity, thermal expansion and the spins' part.", "An instability between the calculated wavevectors could be missed, as could a weak one to a uniform strain.", "The Debye temperature is that of a Debye spectrum with the same mean frequency, and can lie far from the usual one, which rests on the sound waves.", "The dispersion's lines are in the reciprocal axes of the conventional cell, and run from Γ up to the wave that doubles the primitive cell. A point with * is interpolated, which is least sure for the lowest branches, and can make a real mode imaginary. At ζ = 0 the longitudinal modes have their shift for that direction.", "Wavevectors q are in the reciprocal axes of the conventional cell.", "The vibrations are calculated without spin–orbit coupling, which can shift them with such heavy atoms.", "The remaining notes are on the crystal's structure and ground state.", "In our tests on oxides, the gap in r²SCAN with a U missed measured ones by 0.5 eV on average, and was about as often too wide as too narrow.", "r²SCAN+U can choose the wrong magnetic order, or give one to a crystal that really has none."], "structure": {"cell": {"a": 9.109, "b": 6.23, "c": 7.624, "beta": 114.01}, "sites": [["Pb", "2a", 0, 0, 0], ["Fe", "4f", 0.25, 0.25, 0.5], ["H", "4i", 0.2156, 0, 0.7383], ["As", "4i", 0.4194, 0, 0.2155], ["O", "4i", 0.1776, 0, 0.5983], ["O", "4i", 0.283, 0, 0.991], ["O", "4i", 0.3121, 0, 0.3591], ["O", "8j", 0.0353, 0.2761, 0.269]], "relaxed_in": "r²SCAN+U (U = 2.5 eV on Fe)", "starting_structure": "a measured one from the Crystallography Open Database"}, "values": {"has_imaginary_modes": false, "highest_frequency_cm-1": 3489, "optical_frequencies_at_gamma_cm-1": [55, 55, 76, 99, 110, 142, 148, 163, 170, 180, 201, 214, 224, 227, 228, 233, 252, 257, 276, 294, 315, 342, 378, 379, 381, 400, 412, 429, 438, 459, 476, 487, 513, 533, 695, 697, 732, 751, 764, 794, 794, 815, 879, 881, 1007, 1009, 3438, 3451], "highest_longitudinal_frequency_at_gamma_cm-1": 3489, "frequencies_at_zone_boundary_cm-1": {"q = (1/2, 1/2, 0)": [40, 47, 57, 82, 90, 92, 135, 140, 146, 147, 163, 190, 197, 203, 217, 223, 227, 230, 236, 245, 255, 262, 268, 330, 352, 368, 375, 378, 413, 422, 428, 446, 472, 478, 483, 542, 548, 693, 721, 735, 757, 784, 794, 804, 830, 874, 891, 1015, 1016, 3443, 3446], "q = (1/2, 1/2, 1/2)": [45, 52, 61, 78, 101, 104, 135, 141, 147, 159, 160, 180, 185, 201, 213, 224, 231, 234, 242, 246, 259, 270, 272, 310, 358, 370, 377, 389, 396, 421, 434, 446, 459, 477, 484, 542, 542, 699, 728, 731, 750, 798, 803, 805, 813, 871, 891, 1015, 1017, 3446, 3451], "q = (0, 0, 1/2)": [46, 54, 63, 68, 79, 87, 105, 110, 134, 139, 161, 194, 195, 200, 208, 219, 221, 230, 234, 249, 265, 266, 305, 339, 342, 354, 362, 400, 406, 415, 442, 450, 480, 483, 493, 507, 550, 699, 715, 730, 746, 772, 786, 813, 818, 882, 908, 1005, 1010, 3452, 3472], "q = (1, 0, 1/2)": [46, 51, 58, 87, 88, 107, 119, 133, 141, 151, 166, 190, 195, 198, 201, 205, 221, 233, 233, 255, 257, 265, 293, 321, 367, 376, 376, 378, 408, 433, 443, 451, 457, 462, 476, 516, 553, 696, 744, 753, 762, 775, 794, 802, 840, 879, 883, 1013, 1014, 3444, 3451], "q = (1, 0, 0)": [52, 58, 68, 80, 94, 101, 124, 135, 141, 148, 178, 183, 183, 197, 203, 208, 214, 244, 246, 251, 253, 254, 297, 325, 352, 371, 374, 385, 412, 431, 439, 451, 462, 466, 482, 515, 550, 690, 738, 766, 769, 770, 786, 805, 823, 883, 887, 1012, 1015, 3440, 3453]}, "dispersion_cm-1": {"(ζ, 0, 0)": {"ζ = 0": [0, 0, 0, 55, 58, 88, 99, 110, 142, 148, 163, 170, 187, 201, 214, 224, 228, 229, 234, 257, 276, 289, 306, 336, 342, 379, 381, 389, 399, 412, 438, 459, 464, 476, 487, 513, 534, 697, 698, 751, 757, 764, 793, 815, 827, 881, 906, 1007, 1009, 3439, 3451], "ζ = 1/2*": [43, 50, 65, 76, 79, 99, 109, 115, 128, 136, 160, 185, 189, 208, 209, 218, 219, 238, 245, 255, 258, 269, 302, 325, 359, 370, 376, 384, 401, 435, 441, 449, 467, 468, 485, 514, 542, 692, 724, 752, 766, 766, 791, 809, 828, 876, 903, 1009, 1012, 3438, 3451], "ζ = 1": [52, 58, 68, 80, 94, 101, 124, 135, 141, 148, 178, 183, 183, 197, 203, 208, 214, 244, 246, 251, 253, 254, 297, 325, 352, 371, 374, 385, 412, 431, 439, 451, 462, 466, 482, 515, 550, 690, 738, 766, 769, 770, 786, 805, 823, 883, 887, 1012, 1015, 3440, 3453]}, "(0, ζ, 0)": {"ζ = 0": [0, 0, 0, 55, 69, 76, 99, 110, 142, 148, 163, 170, 180, 201, 222, 227, 228, 233, 249, 252, 257, 276, 294, 315, 342, 378, 379, 381, 400, 412, 429, 459, 470, 487, 513, 531, 533, 695, 697, 732, 751, 793, 794, 815, 816, 879, 881, 1009, 1017, 3438, 3451], "ζ = 1/2*": [47, 54, 58, 72, 98, 103, 119, 145, 149, 157, 166, 176, 195, 206, 211, 220, 227, 232, 235, 247, 259, 265, 271, 321, 355, 356, 368, 394, 420, 424, 431, 433, 462, 475, 494, 531, 560, 696, 712, 741, 752, 788, 801, 811, 817, 878, 883, 1014, 1018, 3445, 3446], "ζ = 1": [52, 58, 68, 80, 94, 101, 124, 135, 141, 148, 178, 183, 183, 197, 203, 208, 214, 244, 246, 251, 253, 254, 297, 325, 352, 371, 374, 385, 412, 431, 439, 451, 462, 466, 482, 515, 550, 690, 738, 766, 769, 770, 786, 805, 823, 883, 887, 1012, 1015, 3440, 3453]}, "(0, 0, ζ)": {"ζ = 0": [0, 0, 0, 55, 58, 99, 99, 110, 142, 148, 163, 170, 180, 201, 214, 224, 228, 228, 241, 257, 257, 276, 299, 337, 342, 378, 379, 381, 399, 412, 438, 459, 476, 476, 487, 513, 546, 697, 708, 733, 751, 764, 793, 811, 815, 881, 907, 1007, 1009, 3451, 3485], "ζ = 1/4*": [34, 35, 55, 63, 63, 94, 98, 110, 139, 143, 165, 178, 182, 203, 217, 220, 229, 229, 236, 253, 257, 272, 301, 340, 344, 359, 369, 395, 405, 412, 440, 454, 477, 480, 491, 510, 548, 698, 711, 731, 749, 767, 790, 812, 817, 881, 907, 1006, 1009, 3451, 3479], "ζ = 1/2": [46, 54, 63, 68, 79, 87, 105, 110, 134, 139, 161, 194, 195, 200, 208, 219, 221, 230, 234, 249, 265, 266, 305, 339, 342, 354, 362, 400, 406, 415, 442, 450, 480, 483, 493, 507, 550, 699, 715, 730, 746, 772, 786, 813, 818, 882, 908, 1005, 1010, 3452, 3472]}}, "density_of_states": {"bin_width_cm-1": 200, "percent_of_modes": [26, 29, 17, 11, 8, 4, 0, 0, 0, 0, 0, 0, 0, 0, 0, 0, 0, 4]}, "mean_frequency_cm-1": 524, "mean_frequency_by_element_cm-1": {"Pb": 63, "Fe": 238, "H": 1642, "As": 323, "O": 444}, "debye_temperature_of_the_mean_frequency_K": 1005, "widest_gap_cm-1": 2420, "branch_groups": [{"branches": 37, "range_cm-1": [0, 561], "kinetic_energy_percent": {"O": 61, "Fe": 16, "As": 13}}, {"branches": 8, "range_cm-1": [690, 840], "kinetic_energy_percent": {"O": 68, "H": 22}}, {"branches": 2, "range_cm-1": [871, 914], "kinetic_energy_percent": {"O": 83, "As": 16}}, {"branches": 2, "range_cm-1": [1005, 1018], "kinetic_energy_percent": {"H": 94}}, {"branches": 2, "range_cm-1": [3438, 3489], "kinetic_energy_percent": {"H": 94}}], "zero_point_energy_meV_per_atom": 97.4, "vibrational_free_energy_meV_per_atom": {"50 K": 97, "100 K": 95, "200 K": 86, "298 K": 70, "600 K": -13, "1000 K": -174}, "vibrational_entropy_J_per_K_mol_atoms": {"50 K": 1.8, "100 K": 5.5, "200 K": 12.8, "298 K": 19.0, "600 K": 32.7, "1000 K": 44.2}, "isochoric_heat_capacity_J_per_K_mol_atoms": {"50 K": 3.2, "100 K": 7.6, "200 K": 13.7, "298 K": 17.2, "600 K": 21.6, "1000 K": 23.2}, "isochoric_specific_heat_at_298_K_J_per_g_K": 0.464, "mean_on_site_force_constant_N_per_m": {"Pb": 70, "Fe": 247, "H": 250, "As": 746, "O": 275}, "rms_displacement_along_one_axis_at_298_K_Å": {"Pb": 0.112, "Fe": 0.082, "H": 0.156, "As": 0.072, "O": 0.099}, "rms_displacement_along_one_axis_at_0_K_Å": {"Pb": 0.039, "Fe": 0.042, "H": 0.134, "As": 0.035, "O": 0.06}, "rms_displacement_by_axis_at_298_K_Å": {"Pb": {"a": 0.117, "b": 0.112, "c": 0.113}, "Fe": {"a": 0.087, "b": 0.071, "c": 0.088}, "H": {"a": 0.184, "b": 0.154, "c": 0.114}, "As": {"a": 0.069, "b": 0.076, "c": 0.071}, "O": {"a": 0.099, "b": 0.101, "c": 0.099}}}, "ground_state": {"method": "r²SCAN+U", "program": "dft", "energy_above_hull_meV_per_atom": 6, "magnetic_order": "antiferromagnetic"}, "notes_on_the_results": {"notes": ["The zone's boundary is listed only where a wave doubles the cell. The softest mode there has 65% of its kinetic energy on Pb and 22% on O. O moves furthest.", "The forces are those of its calculated antiferromagnetic order at 0 K."]}, "run_times": {"this_property": ["r²SCAN+U single point, 142 runs (spin-polarised): from 22 s (34 atoms, 64 k-points) to 80 s (68 atoms, 32 k-points) on 16 vCPUs, summing to 1.9 h.", "PBEsol+U single point (34 atoms, 24 k-points, spin-polarised): 20 s on 4 vCPUs (AMD EPYC).", "PBEsol+U single point (34 atoms, 100 k-points, spin-polarised): 18 s on 16 vCPUs (AMD EPYC).", "PBEsol+U relaxation (34 atoms, 24 k-points, spin-polarised, 9 steps): 22 s on 16 vCPUs (AMD EPYC).", "PBEsol+U single point with band energies, 2 runs (34 atoms, 100 k-points, spin-polarised): 26 s (bands at 10 k-points) and 39 s (bands at 72 k-points) on 16 vCPUs (AMD EPYC).", "PBEsol+U DFPT permittivity and Born charges with their ground state (34 atoms, 36 k-points, further k-points of its own for the field's response, spin-polarised): 68 s on 16 vCPUs (AMD EPYC).", "phonopy, phonon spectrum and thermal properties from given force constants (17 atoms): 6 s on 4 vCPUs (AMD EPYC).", "phonopy, phonon density of states from given force constants (17 atoms): 3 s on 4 vCPUs (AMD EPYC).", "phonopy, phonon dispersion from given force constants (17 atoms): 1 s on 4 vCPUs (AMD EPYC).", "Together these used 31 vCPU-hours."]}}